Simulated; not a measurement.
{"formula": "Zr3Te", "space_group": "P2_1/m", "property": "electric field gradients and quadrupole couplings", "method": {"name": "r²SCAN", "program": "our DFT code", "known_error": "In our tests on 74 crystals, 83 quadrupole couplings of various elements lay typically 10% from the measured ones, and within 25% four times in five, though small ones can be far off."}, "notes": ["The gradients are for atoms at rest. Vzz is the tensor's principal value of largest size. A coupling is the size of eQVzz/h, for the isotope's tabulated quadrupole moment Q (Stone, IAEA, INDC(NDS)-0833, 2021). A site's number counts its element's sites in the structure's order.", "Spin–orbit coupling is left out, which can move the gradients at and beside Te. In our tests it moved some heavy elements' by next to nothing, and Bi's in Bi₂Se₃ by over half."], "caution": "Some of these results are doubtful; see the notes after them.", "values": {"sites": {"Zr1": {"Vzz_1e21_V_per_m2": -7.21, "asymmetry": 0.48, "Vzz_axis": "at 65° to its shortest bond (to Te)", "isotope": "91Zr", "quadrupole_coupling_size_MHz": 30.7, "highest_NQR_line_MHz": 8.84}, "Zr2": {"Vzz_1e21_V_per_m2": 13.3, "asymmetry": 0.07, "Vzz_axis": "towards a neighbouring Te", "isotope": "91Zr", "quadrupole_coupling_size_MHz": 56.8, "highest_NQR_line_MHz": 17.0}, "Zr3": {"Vzz_1e21_V_per_m2": -7.08, "asymmetry": 0.44, "Vzz_axis": "towards a neighbouring Zr", "isotope": "91Zr", "quadrupole_coupling_size_MHz": 30.1, "highest_NQR_line_MHz": 8.72}, "Te": {"Vzz_1e21_V_per_m2": -9.66, "asymmetry": 0.63}}}, "structure": {"cell": {"a": 6.648, "b": 3.872, "c": 7.696, "beta": 108.59}, "sites": [["Zr", "2e", 0.0643, 0.25, 0.3732], ["Zr", "2e", 0.2986, 0.25, 0.8932], ["Zr", "2e", 0.5982, 0.25, 0.3825], ["Te", "2e", 0.7391, 0.25, 0.8227]], "relaxed_in": "r²SCAN", "starting_structure": "a calculated one from the Alexandria database"}, "ground_state": {"method": "r²SCAN", "program": "our DFT code", "energy_above_hull_meV_per_atom": 100, "magnetic_order": "none"}, "repeats": [{"of": "a calculation of field gradients", "report": ["Electric field gradients at Zr, by VASP in r²SCAN, for the crystal at rest. Vzz is the tensor's principal value of largest size, in 10²¹ V/m², and η its asymmetry. C_Q is the size of eQVzz/h, for ⁹¹Zr, which has spin 5/2 and Q = −176 mb. Every atom is held where it was in our DFT code's calculation of the field gradients.", "Zr1: Vzz = −7.12 at 65° to its shortest bond (to Te) and η = 0.48, so ⁹¹Zr has C_Q = 30.3 MHz and its highest NQR line at 8.73 MHz.", "Zr2: Vzz = +13.1 towards a neighbouring Te and η = 0.08, so ⁹¹Zr has C_Q = 55.8 MHz and its highest NQR line at 16.7 MHz.", "Zr3: Vzz = −7.07 towards a neighbouring Zr and η = 0.44, so ⁹¹Zr has C_Q = 30.1 MHz and its highest NQR line at 8.72 MHz.", "Of these sites Zr2 counts, since its gradient is the largest.", "Vzz at other sites: Te −9.92.", "Spin–orbit coupling is left out, which can move the gradients at and beside Te.", "In our tests in r²SCAN, gradients of over 10²¹ V/m² differed between the two codes by 2.5% in the median, and by 14% or more at one site in ten.", "The number of sites follows from the structure, which the repeat holds, so it isn't checked."]}], "notes_on_the_results": {"notes": ["At Te, a coarser mesh of k-points may change the gradient by up to a quarter, or by 0.04 × 10²¹ V/m² where it is small.", "The remaining notes are on the crystal's structure and ground state.", "The crystal lies 100 meV per atom above another structure of this formula, one from the Materials Project in space group I-4."]}, "run_times": {"this_property": ["Our DFT code, r²SCAN single point with electric field gradients, 2 runs (8 atoms): 9 s (1,008 k-points) and 49 s (2,156 k-points) on 16 vCPUs."]}}